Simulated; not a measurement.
{"formula": "LiTlYBr5", "space_group": "C2/c", "property": "orbital make-up of the electronic states", "method": {"name": "r²SCAN+rVV10, with Löwdin's projections of the states", "program": "our DFT code", "known_error": "In our tests on 61 crystals, our DFT code and VASP agreed within 0.05 eV on a centre and 1 point on a share nine times in ten, but another choice of orbitals often changes a share by 10 to 60% of itself, and typically moves a centre by 0.1 eV, or by 0.3 for an early metal's d and 0.7 for a metal's p."}, "notes": ["Our DFT code projects the states on free atoms' orbitals, made orthogonal by Löwdin's method, and our own script averages over energy, so counts and shares are approximate.", "A shell's centre is the mean energy of the middle 80% of its filled states, over all its element's atoms, and its marks are the means around their 10% and 90% points. Its count includes its share of the bonds, so a formally empty shell has one too.", "Energies are from the valence-band top, and states are counted down to −17 eV. A shell may have gaps between its marks, so its centre is a mean and needn't be a level. Weight in a distant band can pull a mark far out, and the centre too.", "The shares of the highest filled and the lowest empty state are means over any states that are degenerate with them. Those within 0.3 eV can differ, since a flatter band nearby can outweigh that state.", "The rest of the states lies in shells that aren't named, such as most elements' outer s, or in no orbital, as between the atoms. Most metals' empty p shells aren't projected on, so their neighbours' counts and shares take in part of that weight.", "The d shell of Y is wide enough to take in part of the neighbours' states, so its weight in the filled states can be too high.", "These states are calculated without spin–orbit coupling, which would split Br 4p and Tl 6p.", "The remaining notes are on the crystal's structure and ground state.", "The gap of a halide in r²SCAN+rVV10 is typically 25 to 35% too narrow, by our tests.", "With spin–orbit coupling a gap in r²SCAN+rVV10 is usually too narrow, so it needn't be nearer the real one than the gap without."], "structure": {"cell": {"a": 8.885, "b": 12.352, "c": 10.121, "beta": 110.23}, "sites": [["Li", "4e", 0, 0.3149, 0.25], ["Tl", "4e", 0, 0.6335, 0.25], ["Y", "4a", 0, 0, 0], ["Br", "4e", 0, 0.9056, 0.25], ["Br", "8f", 0.1239, 0.1984, 0.1164], ["Br", "8f", 0.1867, 0.428, 0.4525]], "relaxed_in": "r²SCAN+rVV10", "starting_structure": "a calculated one from the Alexandria database"}, "values": {"filled_shells": {"Tl 6s": {"electrons_per_atom": 2.0, "centre_eV": -3.18, "lower_mark_eV": -4.2, "upper_mark_eV": -0.3}, "Tl 6p": {"electrons_per_atom": 0.7, "centre_eV": null, "lower_mark_eV": null, "upper_mark_eV": -1.0}, "Y 4d": {"electrons_per_atom": 1.6, "centre_eV": null, "lower_mark_eV": null, "upper_mark_eV": -1.1}, "Br 4p": {"electrons_per_atom": 5.5, "centre_eV": -1.54, "lower_mark_eV": -2.8, "upper_mark_eV": -0.6}}, "shares_within_0.3_eV_of_the_valence_band_top_percent": {"Br 4p": 74, "Tl 6s": 23, "Y 4d": 1, "Tl 6p": 1, "the rest": 1}, "shares_within_0.3_eV_of_the_conduction_band_bottom_percent": {"Y 4d": 74, "Tl 6p": 14, "Br 4p": 7, "the rest": 5}, "shares_of_the_highest_filled_state_percent": {"Br 4p": 74, "Tl 6s": 26, "the rest": 1}, "shares_of_the_lowest_empty_state_percent": {"Y 4d": 67, "Tl 6p": 24, "Br 4p": 5, "the rest": 5}}, "ground_state": {"method": "r²SCAN+rVV10", "program": "our DFT code", "energy_above_hull_meV_per_atom": 44, "magnetic_order": "none"}, "notes_on_the_results": {"notes": ["Part of Tl 6p lies far down, among the s bands, which pull its lower mark down to −13.7 eV, and can pull its centre too, which comes out at −3.77 eV, so neither is given as a value.", "Part of Y 4d lies far down, among the s bands, which pull its lower mark down to −13.1 eV, and can pull its centre too, which comes out at −3.19 eV, so neither is given as a value."]}, "run_times": {"this_property": ["Our DFT code, r²SCAN+rVV10 single point with density of states (16 atoms, 48 k-points, 384-point k-mesh for the density of states): 77 s on 16 vCPUs (Intel Xeon)."]}}